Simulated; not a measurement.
{"formula": "Mo(S2O5)(SO4)", "space_group": "Cc", "property": "band gap", "method": {"name": "HSE06, without phonons or spin–orbit coupling", "program": "dft", "known_error": "In our one test on a magnet of a 4d or 5d metal HSE06's gap was about 2 eV wider than the measured one, and in 44 magnetic insulators of 3d metals it missed by 0.7 eV on average."}, "notes": ["An atomic sphere holds only a third to three quarters of a 4d or 5d ion's spin.", "Coordinates of k are in the reciprocal axes of the conventional cell.", "The remaining notes are on the crystal's structure and ground state.", "The gap in r²SCAN+U may be too narrow, but a U on Mo or W can also open a gap in a crystal that is really a metal.", "r²SCAN+U can choose the wrong magnetic order, or give one to a crystal that really has none."], "caution": "Some of these results are doubtful; see the notes after them.", "values": {"band_gap_eV": 2.09, "gap_type": "indirect", "valence_top_at": "zone-boundary point k = (0.5, 0.5, 0)", "conduction_bottom_at": "Γ", "least_direct_gap_eV": 2.18, "least_direct_gap_at": "Γ", "sizes_of_the_largest_moments_within_atomic_spheres_μB": {"Mo": 1.08}}, "structure": {"cell": {"a": 13.615, "b": 7.987, "c": 9.104, "beta": 128.38}, "sites": [["Mo", "4a", 0, 0.2499, 0], ["S", "4a", 0.0911, 0.0418, 0.7987], ["S", "4a", 0.251, 0.4873, 0.2447], ["S", "4a", 0.3604, 0.0115, 0.6257], ["O", "4a", 0.073, 0.0483, 0.947], ["O", "4a", 0.0791, 0.147, 0.2545], ["O", "4a", 0.1561, 0.3621, 0.0876], ["O", "4a", 0.192, 0.4173, 0.8024], ["O", "4a", 0.2385, 0.0732, 0.912], ["O", "4a", 0.3149, 0.4282, 0.6879], ["O", "4a", 0.3405, 0.3583, 0.4021], ["O", "4a", 0.4102, 0.1504, 0.2345], ["O", "4a", 0.4437, 0.0463, 0.5745]], "relaxed_in": "r²SCAN+U (U = 2.7 eV on Mo)", "starting_structure": "a calculated one from the Alexandria database"}, "ground_state": {"method": "r²SCAN+U", "program": "dft", "energy_above_hull_meV_per_atom": 66, "band_gap_eV": 1.62, "magnetic_order": "antiferromagnetic"}, "notes_on_the_results": {"notes": ["HSE06 can hold up moments and open a false gap in a compound of a 4d or 5d metal that is really a metal, as many ruthenates and molybdates are."]}, "run_times": {"this_property": ["HSE06 single point with band energies, 2 runs (26 atoms, 3×3×3 k-mesh, spin-polarised): 1.8 min (bands at 7 k-points) and 2.4 min (bands at 10 k-points) on 16 vCPUs (AMD EPYC).", "PBEsol+U single point, 2 runs (26 atoms, 8 k-points, spin-polarised): 14 to 15 s each on 4 vCPUs (AMD EPYC).", "PBEsol+U search for the lowest filling of the orbitals (26 atoms, 8 k-points, spin-polarised, light settings): 79 s on 4 vCPUs (AMD EPYC).", "Together these used 73 vCPU-minutes."]}}